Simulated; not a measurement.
{"formula": "PtSb", "space_group": "P6_3/mmc", "property": "shifts of the vibrations at Γ with pressure", "method": {"name": "harmonic modes at Γ, from force constants by perturbation theory in r²SCAN, in cells with 2% less and more volume, with the shape and atoms relaxed", "program": "The DFT code, with our own scripts for the modes and their slopes", "known_error": "In our only test on a metal, Sb, the slope was nearly twice the measured one, while in 14 insulators without moments, half of 62 measured slopes, all under 10 cm⁻¹ per GPa, were met within 0.4."}, "notes": ["A Grüneisen parameter is −d ln ν/d ln V, and a slope is that times the frequency over the bulk modulus, both at zero pressure and 0 K.", "Under 50 cm⁻¹ neither a Grüneisen parameter nor a slope counts as a value, since a small error in the forces can change them much.", "In our tests, two codes' Grüneisen parameters differed by up to 0.15 for lines above 170 cm⁻¹, and mostly by up to 0.4 for those from 90 to 150, and none under 90 was compared. For a line near 90 cm⁻¹ that pressure softens fast, they were −5.9 and −4.4.", "In our tests on 20 non-magnetic metals in r²SCAN, 1.5 times the k-points along each axis changed the highest line's Grüneisen parameter by 3% or less in 18, and by 10 and 14% in the other two.", "The k-points can move a metal's low modes far: in our tests a denser mesh raised one by half in one metal, and made a large imaginary one real in another.", "The values leave out spin–orbit coupling."], "caution": "Some of these results are doubtful; see the notes after them.", "structure": {"cell": {"a": 4.179, "c": 5.528}, "sites": [["Pt", "2a", 0, 0, 0], ["Sb", "2c", "1/3", "2/3", 0.25]], "relaxed_in": "r²SCAN", "starting_structure": "a measured one from the Crystallography Open Database"}, "values": {"highest_mode_slope_cm-1_per_GPa": 2.7, "highest_mode_gruneisen_parameter": 2.04, "least_gruneisen_parameter_of_modes_from_50_cm-1": 1.7, "modes": [{"frequency_cm-1": 49, "symmetry": "E2u", "allowed_in": "neither Raman nor infrared", "gruneisen_parameter": null, "slope_cm-1_per_GPa": null, "kinetic_energy_and_motion": "Pt 100%"}, {"frequency_cm-1": 104, "symmetry": "A2u", "allowed_in": "infrared", "gruneisen_parameter": 3.3, "slope_cm-1_per_GPa": 2.5, "kinetic_energy_and_motion": "Sb 62%, Pt 38%"}, {"frequency_cm-1": 131, "symmetry": "E2g", "allowed_in": "Raman", "gruneisen_parameter": 2.7, "slope_cm-1_per_GPa": 2.6, "kinetic_energy_and_motion": "Sb 100%"}, {"frequency_cm-1": 132, "symmetry": "B1g", "allowed_in": "neither Raman nor infrared", "gruneisen_parameter": 1.7, "slope_cm-1_per_GPa": 1.6, "kinetic_energy_and_motion": "Sb 100%"}, {"frequency_cm-1": 143, "symmetry": "E1u", "allowed_in": "infrared", "gruneisen_parameter": 3.0, "slope_cm-1_per_GPa": 3.1, "kinetic_energy_and_motion": "Sb 62%, Pt 38%; stretches Pt–Sb"}, {"frequency_cm-1": 179, "symmetry": "B2u", "allowed_in": "neither Raman nor infrared", "gruneisen_parameter": 2.04, "slope_cm-1_per_GPa": 2.7, "kinetic_energy_and_motion": "Pt 100%"}], "bulk_modulus_GPa": 136, "percent_change_of_axes_for_1_percent_of_volume": {"a": 0.37, "c": 0.25}}, "ground_state": {"method": "r²SCAN", "program": "dft", "energy_above_hull_meV_per_atom": 12, "magnetic_order": "none"}, "notes_on_the_results": {"notes": ["If it's really a metal, free electrons largely hide the infrared lines.", "A separate calculation of its harmonic spectrum, by frozen waves, found no imaginary mode at its own wavevectors."]}, "run_times": {"this_property": ["r²SCAN relaxation in a fixed cell, 5 runs (4 atoms, 3,072 k-points, 1 step): 6 to 9 s each on 16 vCPUs (AMD EPYC), summing to 36 s.", "r²SCAN DFPT Γ-point phonons with their ground state, 3 runs (4 atoms, 3,072 k-points): 3.3 to 3.8 min each on 16 vCPUs (AMD EPYC), summing to 11 min.", "Together these used 3.0 vCPU-hours."]}}